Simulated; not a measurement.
{"formula": "ZrTa2Te6", "space_group": "C2/m", "property": "plasma frequency and Fermi velocity", "method": {"name": "r²SCAN+rVV10", "program": "The DFT code and BoltzTraP2 26.3.1", "known_error": "In our tests on 28 metals, its plasma frequencies missed the measured ones by 13% in the median and were mostly too high, most of all in the magnets Fe and FeSn, at 1.7 and 2.6 times the measured."}, "notes": ["BoltzTraP2 interpolated the bands from 614 irreducible k-points. The sums over the Fermi surface are at 300 K, without spin–orbit coupling. The plasma frequency is Drude's, unscreened. All electrons are taken to have one mean free path λ, which isn't calculated. Correlations that make electrons heavier are left out."], "values": {"plasma_frequency_eV": 3.35, "rms_fermi_velocity_1e5_m_per_s": 4.49, "resistivity_times_mean_free_path_1e-16_ohm_m2": 20.8, "lowest_plasma_frequency_eV": 1.63, "highest_plasma_frequency_eV": 4.04, "resistivity_times_mean_free_path_along_best_axis_1e-16_ohm_m2": 14.8, "resistivity_times_mean_free_path_along_worst_axis_1e-16_ohm_m2": 69.8}, "structure": {"cell": {"a": 15.192, "b": 3.78, "c": 9.489, "beta": 110.56}, "sites": [["Zr", "2a", 0, 0, 0], ["Ta", "4i", 0.3288, 0, 0.6585], ["Te", "4i", 0.0293, 0, 0.3165], ["Te", "4i", 0.3101, 0, 0.3567], ["Te", "4i", 0.3524, 0, 0.9688]], "relaxed_in": "r²SCAN+rVV10", "starting_structure": "a calculated one from the Alexandria database"}, "ground_state": {"method": "r²SCAN+rVV10", "program": "dft", "energy_above_hull_meV_per_atom": 42, "magnetic_order": "none"}, "notes_on_the_results": {"notes": ["The plasma frequency is 4.04 eV at 24° from the normal to the ab plane, 3.85 along b and 1.63 at 2° from [10−1], with a root mean square of 3.35. On their own k-mesh, these sums have 0.60 states per eV and atom at the Fermi level.", "The resistivity times λ is 14.8 × 10⁻¹⁶ Ω m² at 25° from the normal to the ab plane, 16.1 along b and 69.8 along [10−1], with a harmonic mean of 20.8."]}, "run_times": {"this_property": ["r²SCAN+rVV10 single point with band energies, 5 runs (9 atoms, 225 k-points): from 10 s (bands at 86 k-points) to 30 s (bands at 614 k-points) on 16 vCPUs (AMD EPYC), summing to 87 s.", "BoltzTraP2, band interpolation and Boltzmann transport, 3 runs (9 atoms): from 3 s (6 bands, 86 irreducible k-points) to 5 s (7 bands, 614 irreducible k-points) on 4 vCPUs (AMD EPYC), summing to 11 s.", "Together these used 24 vCPU-minutes."]}}